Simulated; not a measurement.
{"reaction": "Pt(MeCp)Me3 + H2 → Pt(MeCp)HMe2 + CH4", "what": "Exchange of Me in trimethyl(methylcyclopentadienyl)platinum with H2, in the gas", "ligands": {"MeCp": "methylcyclopentadienyl", "Me": "methyl"}, "about": "Each species is calculated as one uncharged molecule in vacuum, in its lowest form found, whatever its form in a real solid, liquid or vapour. Molecules are chosen to fill series, and some have never been made.", "series": ["Exchange of Me in Pt(MeCp)Me3 with a co-reactant, in the gas"], "method": {"program": "The DFT code, in Gaussian basis sets, with all electrons and scalar relativity (X2C).", "structures": "Shapes, conformers and spins were searched with the learned potential OrbMol-v2. The lowest few of each spin were then relaxed in PBE0-D3(BJ), which also gave the harmonic vibrations. That used x2c-TZVPPall on C and H, and the energies' basis on other atoms.", "energies": "Single points on those structures, each with a search for lower electronic states, in x2c-TZVPPall (quadruple zeta from K on) with added diffuse functions, and with no counterpoise correction. Open shells are unrestricted, and so is a singlet where that lowers it. Each species has the spin that is lowest in ωB97M-V, which is the main method. ωB97M(2) is a double hybrid. Its second-order term can fail badly for a partly filled d shell, above all in the first row.", "CCSD(T)": "On restricted Hartree–Fock orbitals, in x2c-TZVPPall, plus MP2's change on going to x2c-QZVPPall with added diffuse functions. Hf to Hg instead have cc-pwCVTZ-PP and cc-pwCVQZ-PP, with core potentials. The valence is correlated, with any shells just under it, and the rest is frozen. It isn't extrapolated to a complete basis.", "thermal_terms": "An ideal gas at 1 bar, of rigid rotors with PBE0-D3(BJ)'s unscaled harmonic vibrations. The entropy of modes under about 100 cm⁻¹ is damped by Grimme's formula. Only one conformer counts, so entropies and free energies of floppy molecules are rough. All the methods share these terms, and the spin–orbit shift.", "charges_and_bond_orders": "Intrinsic charges and spin populations come from the DFT code's own form of intrinsic atomic orbitals, and bond orders are Wiberg–Mayer indices in similar orbitals.", "spin_orbit_coupling": "Its shift is that of self-consistent two-component PBE0, in a triple-zeta basis with spin–orbit core potentials on heavy atoms. A light degenerate radical has its first-order lowering instead, and a free F, Cl or Br atom has its hydride's shift plus that lowering (an atom's from the DFT code's built-in PBE atom)."}, "check_against_measurements": "This reaction counts as unchecked, as the check had too few cases like it. On 30 measured exchange enthalpies (nearly all the mean, per ligand, of replacing all of a centre's halides, methyls or hydrides with HF or water), ωB97M-V is off by a mean of 5 kJ/mol (11%), and passes the marks that were set beforehand.", "check_of_the_search": "Of 139 random reactions that were searched again, with 2.5 times the effort and other random starts, 0 of 263 species and 2 of 32 saddles came out over 4 kJ/mol lower. The largest fall in a barrier was 41 kJ/mol (13%). The reaction enthalpies moved by a mean of 0.1 kJ/mol (0.04%). That leaves out 1 whose repeat hadn't ended.", "products_less_reactants": {"enthalpy_at_298_K_kJ_per_mol": {"ωB97M-V": -73.3, "PBE0-D3(BJ)": -74.1, "r²SCAN-D4": -70.1, "ωB97M(2)": -67.8, "CCSD(T)": -66.7}, "agreement": "The 5 values agree on its sign. They span 7 kJ/mol, or 10% of ωB97M-V's.", "its_parts_kJ_per_mol": {"ωB97M-V electronic energy": -86.7, "spin–orbit shift": 0.5, "PBE0-D3(BJ) zero-point energy": 16.6, "heating to 298 K": -3.7}, "PBE0-D3(BJ)_entropy_at_298_K_J_per_mol_K": 21, "ωB97M-V_Gibbs_energy_at_1_bar_kJ_per_mol": {"298 K": -80, "500 K": -84, "700 K": -86}, "D3(BJ)_dispersion's_part_of_PBE0's_value_kJ_per_mol": 9.5}, "barrier": {"path": "One step, in the reactant's spin, in which one molecule of the co-reactant binds to the centre, and passes a hydrogen to the leaving ligand's donor atom. No other mechanism was searched, and one may be faster. Oxidative addition followed by reductive elimination, a common path on a centre with d electrons to spare, wasn't searched.", "search": "It's the lowest found in 24 tries with the learned potential OrbMol-v2, refined in PBE0-D3(BJ). Only the potential's own saddle, which lies close by, was followed downhill to both sides.", "check_against_measurements": "This kind of step is unchecked, as the check had no such case. A check on 9 measured activation energies (of β-hydride elimination from alkyls of B, Al and Ga, and of the decay of SiH4, Si2H6 and GeH4) missed its marks, as only 5 gave a saddle in PBE0. With ωB97M-V added for such saddles, 9 of the same cases give one, and ωB97M-V is off by a mean of 10 kJ/mol (6.3%), and most on Si2H6, whose saddle lies under its products. Its changes between like molecules are 83% off, and too few are clear for a verdict.", "from_the_separate_reactants_to_the_saddle_without_tunnelling": {"enthalpy_at_298_K_kJ_per_mol": {"ωB97M-V": 187.7, "PBE0-D3(BJ)": 160.2, "r²SCAN-D4": 151.9, "ωB97M(2)": 192.8, "CCSD(T)": 186.2}, "agreement": "The 5 values agree on its sign. They span 41 kJ/mol, or 22% of ωB97M-V's.", "its_parts_kJ_per_mol": {"ωB97M-V electronic energy": 189.8, "spin–orbit shift": -2.4, "PBE0-D3(BJ) zero-point energy": 6.9, "heating to 298 K": -6.6}, "PBE0-D3(BJ)_entropy_at_298_K_J_per_mol_K": -116, "ωB97M-V_Gibbs_energy_at_1_bar_kJ_per_mol": {"298 K": 222, "500 K": 247, "700 K": 272}, "D3(BJ)_dispersion's_part_of_PBE0's_value_kJ_per_mol": -5.1}, "saddle_in_PBE0-D3(BJ)": {"imaginary_wavenumber_cm⁻¹": 1182, "breaking": [{"bond": "H–H", "length_Å": 1.236, "order": 0.3}, {"bond": "Pt–C", "length_Å": 2.229, "order": 0.38}], "forming": [{"bond": "C–H", "length_Å": 1.49, "order": 0.39}, {"bond": "Pt–H", "length_Å": 1.68, "order": 0.34}], "moving_hydrogen's_intrinsic_charge_e": 0.14, "centre's_intrinsic_charge_e": 0.98, "atoms_Å": "Pt 0.000 0.000 0.000; C -3.295 0.962 0.568; C -2.572 1.354 -0.529; C -2.495 2.713 -1.119; C -1.835 0.192 -1.038; C -2.222 -0.921 -0.180; C -3.061 -0.420 0.802; H -3.874 1.616 1.204; H -2.859 2.712 -2.151; H -1.463 3.071 -1.148; H -3.089 3.428 -0.551; H -1.682 0.068 -2.105; H -2.016 -1.964 -0.366; H -3.469 -0.992 1.625; C 1.743 -0.546 1.278; H 1.529 -1.583 1.524; H 2.044 -0.035 2.199; H 2.567 -0.466 0.575; C 1.245 1.334 -0.934; H 1.511 2.117 -0.227; H 0.680 1.749 -1.768; H 2.136 0.831 -1.304; C 0.585 -1.326 -1.505; H 0.570 -0.855 -2.491; H 1.602 -1.677 -1.314; H -0.074 -2.197 -1.537; H -0.411 1.062 1.236; H 0.629 0.429 1.449"}}, "rates": {"method": "Transition-state theory for this one path, with no tunnelling or recrossing, for a free precursor molecule in 100 Pa of the co-reactant. It's capped where the step or its reverse would outrun the collisions of hard spheres 5 Å across. Oxidative addition followed by reductive elimination, a common path on a centre with d electrons to spare, wasn't searched. It's the forward rate alone, in the high-pressure limit, so a small molecule at a reactor's pressure can be far slower, and a surface far faster. The rates aren't checked against measurements, and an error of 10 kJ/mol changes one 8-fold at 300 °C. The methods share their entropies, whose error can be tenfold too, and isn't in the spread.", "200 °C": {"log10_of_the_rate_per_s": {"ωB97M-V": -16.9, "PBE0-D3(BJ)": -13.9, "r²SCAN-D4": -12.9, "ωB97M(2)": -17.5, "CCSD(T)": -16.7}, "spread_across_methods_in_powers_of_ten": 4.5, "in_ωB97M-V": {"set_by": "the saddle", "ΔH_kJ_per_mol": 186, "log10_of_the_prefactor_of_exp(−ΔH/RT)_per_s": 3.6}}, "300 °C": {"log10_of_the_rate_per_s": {"ωB97M-V": -13.2, "PBE0-D3(BJ)": -10.7, "r²SCAN-D4": -10.0, "ωB97M(2)": -13.7, "CCSD(T)": -13.1}, "spread_across_methods_in_powers_of_ten": 3.7, "in_ωB97M-V": {"set_by": "the saddle", "ΔH_kJ_per_mol": 185, "log10_of_the_prefactor_of_exp(−ΔH/RT)_per_s": 3.6}}, "400 °C": {"log10_of_the_rate_per_s": {"ωB97M-V": -10.7, "PBE0-D3(BJ)": -8.6, "r²SCAN-D4": -7.9, "ωB97M(2)": -11.1, "CCSD(T)": -10.6}, "spread_across_methods_in_powers_of_ten": 3.2, "in_ωB97M-V": {"set_by": "the saddle", "ΔH_kJ_per_mol": 185, "log10_of_the_prefactor_of_exp(−ΔH/RT)_per_s": 3.6}}}, "species": [{"species": "Pt(MeCp)Me3", "name": "trimethyl(methylcyclopentadienyl)platinum", "formula": "C9H16Pt", "spin": "singlet", "spins_tried": ["singlet", "triplet", "quintet"], "starts_relaxed": {"by the learned potential": 36, "by DFT, until clearly higher": 7}, "in_PBE0-D3(BJ)": {"bonds_to_the_centre": [{"ligand": "MeCp", "count": 1, "binds": "by 5 of its 5 possible donor atoms", "distances_Å": {"Pt–C": [2.305, 2.306, 2.306, 2.31, 2.331]}, "sum_of_those_bonds'_orders": 0.84, "ligand's_intrinsic_charge_e": -0.41}, {"ligand": "Me", "count": 3, "distances_Å": {"Pt–C": 2.051}, "bond_order": 0.72, "relaxed_force_constant_N_per_m": 253, "ligand's_intrinsic_charge_e": -0.2}], "angles_degrees": {"C–Pt–C": [85, 86], "C–Pt–MeCp": [128, 129]}, "centre's_charge_e": {"intrinsic": 1.02, "Bader": 0.53}, "dipole_moment_D": 1.99, "highest_filled_level_eV": -6.24, "orbital_gap_eV": 6.01, "zero_point_energy_kJ_per_mol": 584.1, "entropy_at_298_K_J_per_mol_K": 484, "strongest_harmonic_infrared_bands_[cm⁻¹,km/mol]": [[815, 83], [1473, 24], [3040, 141], [3129, 55], [3145, 80]], "atoms_Å": "Pt 0.000 0.000 0.000; C -1.848 0.809 1.115; C -1.958 1.242 -0.238; C -1.990 2.653 -0.708; C -2.054 0.085 -1.054; C -2.035 -1.066 -0.203; C -1.914 -0.617 1.128; H -1.780 1.452 1.977; H -1.656 2.732 -1.743; H -1.352 3.290 -0.095; H -3.008 3.049 -0.654; H -2.158 0.082 -2.127; H -2.102 -2.093 -0.524; H -1.858 -1.244 2.004; C 1.379 -0.517 1.428; H 1.136 0.001 2.357; H 2.390 -0.243 1.129; H 1.342 -1.595 1.596; C 1.289 1.523 -0.463; H 1.301 2.246 0.355; H 0.936 2.013 -1.373; H 2.304 1.166 -0.630; C 1.155 -1.132 -1.264; H 1.014 -0.791 -2.291; H 2.212 -1.060 -1.012; H 0.849 -2.177 -1.187"}}, {"species": "H2", "name": "hydrogen", "formula": "H2", "smiles": "[H][H]", "spin": "singlet"}, {"species": "Pt(MeCp)HMe2", "name": "hydridodimethyl(methylcyclopentadienyl)platinum", "formula": "C8H14Pt", "spin": "singlet", "spins_tried": ["singlet", "triplet", "quintet"], "starts_relaxed": {"by the learned potential": 38, "by DFT, until clearly higher": 7}, "in_PBE0-D3(BJ)": {"bonds_to_the_centre": [{"ligand": "MeCp", "count": 1, "binds": "by 5 of its 5 possible donor atoms", "distances_Å": {"Pt–C": [2.296, 2.298, 2.299, 2.312, 2.325]}, "sum_of_those_bonds'_orders": 0.82, "ligand's_intrinsic_charge_e": -0.41}, {"ligand": "H", "count": 1, "distances_Å": {"Pt–H": 1.541}, "bond_order": 0.68, "relaxed_force_constant_N_per_m": 321, "ligand's_intrinsic_charge_e": -0.08}, {"ligand": "Me", "count": 2, "distances_Å": {"Pt–C": 2.057}, "bond_order": 0.72, "relaxed_force_constant_N_per_m": 250, "ligand's_intrinsic_charge_e": -0.21}], "angles_degrees": {"C–Pt–C": [85], "C–Pt–H": [81, 82], "C–Pt–MeCp": [128, 130], "H–Pt–MeCp": [132]}, "centre's_charge_e": {"intrinsic": 0.92, "Bader": 0.44}, "dipole_moment_D": 1.98, "highest_filled_level_eV": -6.33, "orbital_gap_eV": 5.94, "zero_point_energy_kJ_per_mol": 509.5, "entropy_at_298_K_J_per_mol_K": 449, "strongest_harmonic_infrared_bands_[cm⁻¹,km/mol]": [[819, 86], [2371, 102], [3043, 87], [3123, 26], [3150, 57]], "atoms_Å": "Pt 0.000 0.000 0.000; C -2.232 -0.467 0.288; C -1.678 -0.293 1.583; C -2.073 0.745 2.574; C -0.697 -1.307 1.775; C -0.666 -2.116 0.600; C -1.611 -1.606 -0.317; H -3.015 0.135 -0.145; H -1.222 1.061 3.178; H -2.486 1.624 2.081; H -2.836 0.351 3.252; H -0.111 -1.455 2.668; H -0.021 -2.965 0.435; H -1.829 -2.005 -1.294; H 0.130 0.672 -1.381; C 1.997 -0.361 -0.338; H 2.479 -0.576 0.617; H 2.103 -1.225 -0.996; H 2.495 0.490 -0.797; C 0.611 1.859 0.624; H 1.053 1.762 1.618; H 1.348 2.304 -0.042; H -0.256 2.519 0.678"}}, {"species": "CH4", "name": "methane", "formula": "CH4", "smiles": "C", "spin": "singlet"}], "run_times": ["search over shapes, conformers and spins, with the learned potential OrbMol-v2, 4 runs (2 to 26 atoms): 10 to 208 s each on 4 vCPUs (AMD EPYC).", "PBE0-D3(BJ) relaxations and vibrations, in the DFT code (26 atoms): 397 s on 16 vCPUs (AMD EPYC).", "single points in four functionals, with PBE0's charges and bond orders, in the DFT code, 2 runs (26 to 28 atoms): 122 to 157 s each on 16 vCPUs (AMD EPYC).", "PBE0-D3(BJ) relaxations and vibrations, in the DFT code, 2 runs (2 to 5 atoms): 3 to 7 s each on 4 vCPUs (AMD EPYC).", "single points in four functionals, with PBE0's charges and bond orders, in the DFT code, 2 runs (2 to 5 atoms): 10 to 14 s each on 4 vCPUs (AMD EPYC).", "PBE0-D3(BJ) relaxations and vibrations, in the DFT code (23 atoms): 644 s on 8 vCPUs (Intel Xeon).", "single points in four functionals, with PBE0's charges and bond orders, in the DFT code (23 atoms): 193 s on 8 vCPUs (AMD EPYC).", "PBE0 single points without and with spin–orbit coupling, in the DFT code, 3 runs (23 to 28 atoms): 13 to 27 s each on 8 vCPUs (AMD EPYC).", "CCSD(T) in a triple-zeta basis, and MP2 in a quadruple-zeta one, in the DFT code, 3 runs (23 to 28 atoms): 27 to 47 s each on one H200.", "PBE0 single points without and with spin–orbit coupling, in the DFT code, 2 runs (2 to 5 atoms): 3 s each on 4 vCPUs (AMD EPYC).", "CCSD(T) in a triple-zeta basis, and MP2 in a quadruple-zeta one, in the DFT code, 2 runs (2 to 5 atoms): 3 to 5 s each on 4 vCPUs (AMD EPYC).", "search for the saddle point, with the learned potential OrbMol-v2 (28 atoms): 808 s on 4 vCPUs (AMD EPYC).", "PBE0-D3(BJ) saddle search and vibrations, in the DFT code (28 atoms): 173 s on 16 vCPUs (AMD EPYC)."]}